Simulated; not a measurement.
{"property": "capture of carriers at a defect's level", "host": "α-quartz SiO₂", "formula": "SiO2", "space_group": "P3_221", "defect": "Al on a site of Si next to Hf on a site of Si", "symbol": "Al_Si–Hf_Si", "level": "(0/-1)", "series": ["Capture at the levels of Al_Si–Hf_Si in α-quartz SiO₂", "Capture at the (0/-1) level of Al_Si in α-quartz SiO₂, alone and with a neighbouring defect", "Capture at the (0/-1) level of Hf_Si in α-quartz SiO₂, alone and with a neighbouring defect"], "method": "Every value is calculated by DFT, and not measured, in our plane-wave PAW DFT code. Each is under its method's name: the screened hybrid HSE06; DD-r²SCAN, which is r²SCAN with a share of 1/ε∞ = 0.417 of unscreened exact exchange; the middle-range hybrid HISS; or plain r²SCAN, whose gap is too narrow. The cell has 144 sites, on r²SCAN's lattice, with one mean-value k-point and smooth cutoffs centred on 510 eV (HSE06 and HISS) and 540 eV (DD-r²SCAN and r²SCAN). Each charge's start came from a search of many sites, shapes and spins in r²SCAN and HSE06, on an earlier build. HSE06 relaxed those starts. To find two states that a downhill path joins, one charge's structure is then given the other charge and relaxed. Each method relaxed both states at those spins, and followed each along the line through the minima, with closed shells kept unpolarised. Lower electronic states were searched for at both minima's structures, and not at the other points. The points take a looser SCF tolerance than the default, which moved a test's energy by under 0.2 meV. Where the carrier leaves its orbital on the defect, the difference of the two curves is extended as a straight line. Levels have Kumagai and Oba's correction (Phys. Rev. B 89, 195205), and count from that method's own band edges. The ions beyond the cell are added, as a second vibration that a point charge displaces, to the relaxation energies, Huang–Rhys factors, light, barriers and cross-sections. Cross-sections follow Alkauskas, Yan and Van de Walle (Phys. Rev. B 90, 075202), on each method's anharmonic curves. All take HSE06's electron–phonon coupling with the bands within 26 meV of the edge, uncorrected for the cell's charge, and a point charge's Sommerfeld factor at HSE06's harmonic mean mass. That analysis is by our own code. There is no spin–orbit coupling, dispersion term, vibrational entropy or narrowing of the gap by vibrations.", "lab_check": {"result": "This kind missed most of the marks that were set before it was compared with measurements. Only its levels passed. The figures are HSE06's, mostly for Si, Ge and GaN, and no gate oxide or silicon nitride was checked.", "levels": "Passed in HSE06 and DD-r²SCAN, and missed in the other two. 55 of 57 were found, and missed by 0.13 eV on average (10% of the gap), and by up to 0.67. DD-r²SCAN's missed by 0.13, HISS's by 0.18 and r²SCAN's by 0.28. Differences within a host missed by 0.14 eV, which is 90% of their mean size, though those over 0.2 eV had the right sign in 93% of pairs. The only three in oxides (Ga₂O₃ and ZnO) were all about 0.4 eV too shallow (34 to 71% of their depth). HSE06's gaps of GaN and AlN are 8% too narrow, and the other hybrids' 5 to 16% too wide. Oxides' gaps may be further off.", "relaxation_energies": "Missed. 20 were too large by 0.17 eV on average (53% of the measured mean), as an offset and not a factor, and the other hybrids' were larger still. In GaN about 0.07 eV of that comes from how the measured ones are defined. Changes within a host were good to 28%, and those over 0.1 eV had the right sign in 96% of pairs. Ten phonon energies were 37% too low, largely as they leave out the ions beyond the cell.", "light": "Missed. All 16 energies were too low, by 0.45 eV on average (17%; DD-r²SCAN's missed by 12% and HISS's by 11%) and by up to 1.3 in ZnO, though changes over 0.2 eV within a host all had the right sign. Ten widths in GaN were within 11% on average, but their order was unreliable.", "cross_sections": "Missed badly. 30 of 44 got a value. The 16 that release under three times their relaxation energy were off by a median factor of 10, and by up to 10⁵. The other 14 were off by a median factor of about 6,000, and by up to 10¹⁰ or more, nearly all too low, as were all 7 at attractive centres.", "barriers": "Missed. The cross-sections' own had a value for only 11, which missed by 0.02 eV on average, or as much as their size. Of the 16 classical barriers on the curves, 8 were under 0.1 eV, and the rest were 0.12 to 2.3 eV. So a high barrier or a small cross-section here doesn't show that the real capture is slow."}, "known_error": "A random sample, of 69 levels of 25 defects, was repeated in HSE06 in a cell about twice as large, at one k-point. In gaps over 2 eV the levels moved by 0.3% of the gap on average, the relaxation energies by 1.5% of their mean and the barriers by 5% of theirs. In narrower gaps those were 1.3%, 7% and 27%, the last mostly in a few cases. Cross-sections typically moved under twofold, but at worst by over 10⁵ (in Ge). By the later, fuller set of those repeats, about one in nine distances between the minima, and one in seven Huang–Rhys factors, moved by 10% or more. Searching 26 crossings in all coordinates changed their barriers by about 20% of their mean, and lowered 5 by over 0.1 eV. In a small cell, VASP's HSE06 repeated 172 sums of the two relaxation energies to 0.3% of their mean in the wider gaps, and to 0.5% in the narrower. In one more it ended in another electronic state, and was 55% higher. A barrier that rests on an extended curve is rough. Searching 61 defects again, with three times the random moves, found a lower state at 7 of their 183 stable charges (4%).", "definitions": "Q is the mass-weighted distance along the straight line from the higher charge's minimum (x = 0) to the lower's (x = 1). A charge's relaxation energy is its energy at the other's structure above its own minimum. Its phonon energy is from the cell's curvature along Q about that minimum, and its Huang–Rhys factor counts the phonons in its relaxation. A barrier on the curves is the least classical energy at which the two states meet, with the carrier at its band's edge. Tunnelling or a crossing off the line can make a real activation energy far lower, and a repulsive centre's field adds to it. Marcus's is (released − λ)²/4λ, for the mean relaxation energy λ, where the two are within twofold. A capture is inverted if it releases more than the final charge's relaxation energy. Light's energies are vertical ones, between the level and that band's edge. They're given where they lie in the gap and both charges keep the carrier on the defect, and don't show that it glows. A width is at half height, for a Gaussian. It takes one vibration along the line for all those in the cell, and so is narrower than they would give wherever soft and stiff ones both take part. A cross-section is for direct capture by many phonons alone, into one final structure, and is the coefficient over √(3kT/m), with the density-of-states mass. It leaves out capture through excited or hydrogen-like states, other vibrations, Auger capture and light, so a real one can be far larger. The carrier is taken to be in its band, though many oxides trap holes by themselves. A host's atom between the sites, with an empty site beside it, has sometimes just swung aside by about 1 Å, with its bonds whole. A small v is a vacancy.", "notes_with_values_in_HSE06_unless_they_name_another_method": ["Some of these results are doubtful; see the notes after them."], "band_gap_eV": {"HSE06": 7.82, "DD-r²SCAN": 10.58, "HISS": 8.97, "r²SCAN": 6.61}, "level_above_valence_band_eV": {"HSE06": 1.62, "DD-r²SCAN": 3.36, "HISS": 2.23, "r²SCAN": 0.95}, "distance_between_the_minima_u½Å": {"HSE06": 3.5, "DD-r²SCAN": 3.38, "HISS": 3.34, "r²SCAN": 2.74}, "longest_move_of_an_atom_Å": {"HSE06": 0.35, "DD-r²SCAN": 0.34, "HISS": 0.34, "r²SCAN": 0.28}, "part_of_each_relaxation_energy_from_ions_beyond_the_cell_eV": 0.33, "states": [{"charge": 0, "net_spin_μB": 1, "structure_in_HSE06": "One Al lies 0.48 Å from a 4-fold site of Si, with 4 O at 1.69 to 1.80 Å. One Hf lies 0.30 Å from a 4-fold site of Si, with 4 O at 1.90 to 2.01 Å. Those two atoms are 3.35 Å apart.", "relaxation_is_a_rough_one_from_an_extended_curve_in": "r²SCAN", "relaxation_energy_eV": {"HSE06": 1.01, "DD-r²SCAN": 1.52, "HISS": 1.4, "r²SCAN": 0.67}, "phonon_energy_meV": {"HSE06": 24, "DD-r²SCAN": 29, "HISS": 28, "r²SCAN": 22}, "Huang_Rhys_factor": {"HSE06": 31.0, "DD-r²SCAN": 44.0, "HISS": 40.0, "r²SCAN": 18.0}}, {"charge": -1, "net_spin_μB": 0, "structure_in_HSE06": "One Al lies on a 4-fold site of Si, with 4 O at 1.72 to 1.73 Å. One Hf lies on a 4-fold site of Si, with 4 O at 1.86 to 1.94 Å. Those two atoms are 3.25 Å apart.", "relaxation_energy_eV": {"HSE06": 1.5, "DD-r²SCAN": 1.68, "HISS": 1.65, "r²SCAN": 1.13}, "phonon_energy_meV": {"HSE06": 28, "DD-r²SCAN": 33, "HISS": 33, "r²SCAN": 30}, "Huang_Rhys_factor": {"HSE06": 44.0, "DD-r²SCAN": 43.0, "HISS": 42.0, "r²SCAN": 30.0}}], "electron_capture": {"reaction": "Al_Si–Hf_Si(0) + e⁻ → Al_Si–Hf_Si(-1)", "centre": "neutral", "energy_released_eV": {"HSE06": 6.2, "DD-r²SCAN": 7.22, "HISS": 6.74, "r²SCAN": 5.66}, "barrier_rests_on_an_extended_curve_in": "HSE06 and r²SCAN", "barrier_on_the_curves_eV": {"DD-r²SCAN": "over 2.5", "HISS": "over 2.5"}, "Marcus's_barrier_eV": {"HSE06": "over 2.5", "DD-r²SCAN": "over 2.5", "HISS": "over 2.5", "r²SCAN": "over 2.5"}, "emitted_light_eV": {"HSE06": 4.69, "DD-r²SCAN": 5.54, "HISS": 5.1, "r²SCAN": 4.53}, "its_width_at_0_K_eV": {"HSE06": 0.67, "DD-r²SCAN": 0.67, "HISS": 0.67, "r²SCAN": 0.64}, "absorbed_light_that_frees_the_carrier_eV": {"HSE06": 7.21, "DD-r²SCAN": 8.74, "HISS": 8.14}, "doubts_on_the_cross_section": "In HSE06 the capture releases over three times its relaxation energy, where one vibration gives far too little, and other routes usually take over.", "direct_multiphonon_cross_section_at_300_K_cm²": {"HSE06": "under 1e-24", "DD-r²SCAN": "under 1e-24", "HISS": "under 1e-24", "r²SCAN": "under 1e-24"}, "in_HSE06": {"coupling_eV_per_u½Å": 0.029, "coupling_taken_at": "Al_Si–Hf_Si(-1)", "Sommerfeld_factor_at_300_K": 1.0}}, "hole_capture": {"reaction": "Al_Si–Hf_Si(-1) + h⁺ → Al_Si–Hf_Si(0)", "centre": "attractive", "energy_released_eV": {"HSE06": 1.62, "DD-r²SCAN": 3.36, "HISS": 2.23, "r²SCAN": 0.95}, "barrier_rests_on_an_extended_curve_in": "DD-r²SCAN, HISS and r²SCAN", "barrier_on_the_curves_eV": {"r²SCAN": 0.04}, "Marcus's_barrier_eV": {"HSE06": 0.03, "DD-r²SCAN": 0.48, "HISS": 0.08, "r²SCAN": 0.0}, "emitted_light_eV": {"HSE06": 0.62, "DD-r²SCAN": 1.84, "HISS": 0.83}, "its_width_at_0_K_eV": {"DD-r²SCAN": 0.63, "HISS": 0.58}, "absorbed_light_that_frees_the_carrier_eV": {"HSE06": 3.13, "DD-r²SCAN": 5.04, "HISS": 3.88, "r²SCAN": 2.08}, "doubts_on_the_cross_section": "With the coupling at Al_Si–Hf_Si(-1) instead, HSE06 gives 1.4e-15 cm². A value over 1.0e-14 cm² passes what s-wave scattering allows at 300 K, so it only shows that the capture is very fast.", "direct_multiphonon_cross_section_at_300_K_cm²": {"HSE06": 1.8e-13, "DD-r²SCAN": 7.8e-18, "HISS": 7e-14, "r²SCAN": 1e-12}, "its_range_among_the_hybrids_in_decades": 4.4, "in_HSE06": {"coupling_eV_per_u½Å": 0.029, "coupling_taken_at": "Al_Si–Hf_Si(0)", "Sommerfeld_factor_at_300_K": 63.0, "coefficient_at_300_K_cm³_per_s": 1e-06, "cross_section_cm²": {"150 K": 3e-13, "450 K": 1.5e-13}, "its_activation_energy_near_300_K_eV": -0.02}}, "agreement_between_methods": {"the_level_lies": {"in the gap's lower half": "HSE06, DD-r²SCAN, HISS and r²SCAN"}, "the_lower_barrier_on_the_curves_is": {"the hole's": "HSE06, DD-r²SCAN, HISS and r²SCAN"}, "the_electron's_capture_is": {"inverted": "HSE06, DD-r²SCAN, HISS and r²SCAN"}, "the_hole's_capture_is": {"inverted": "HSE06, DD-r²SCAN, HISS and r²SCAN"}, "range_of_λ_among_the_hybrids_as_percent_of_its_mean": 24}, "atoms_in_HSE06": {"orbital_that_takes_the_carrier": "By Löwdin's projections at x = 0.5 and one k-point, which can make like atoms differ, it has 53% on O4 (mostly p) and 24% on O3 (mostly p), and 1% on the half of the atoms that is furthest from the defect.", "bonds_and_near_distances_that_change_most_Å_from_0_to_-1": ["O3–O4 2.39 → 2.78", "O4–Hf1 2.013 → 1.861", "O4–Al1 1.795 → 1.729", "Si1–O3 1.613 → 1.570", "O6–Hf1 1.904 → 1.944", "O5–Hf1 1.899 → 1.938", "O1–Al1 1.687 → 1.724"], "columns": "atom | place at x = 0, in Å from the defect's middle | move to x = 1, in Å | moments at x = 0 and 1, in μB | Bader charges likewise", "nearest_atoms": ["Al1 | -0.38 1.34 0.93 | -0.04 -0.18 -0.08 | 0.01 0.00 | 2.58 2.58", "Hf1 | 0.38 -1.34 -0.93 | 0.06 0.00 -0.12 | 0.02 0.00 | 2.72 2.69", "O1 | -0.91 2.72 0.11 | -0.06 -0.05 0.10 | 0.01 0.00 | -1.67 -1.68", "O2 | 1.27 1.15 1.29 | -0.02 0.02 0.02 | 0.00 0.00 | -1.68 -1.68", "O3 | -1.33 0.51 2.11 | 0.01 0.08 0.09 | 0.25 0.00 | -1.47 -1.68", "O4 | -0.90 0.03 -0.19 | 0.23 0.01 -0.26 | 0.63 0.00 | -1.00 -1.44", "O5 | -0.56 -2.77 -1.76 | -0.12 0.01 0.00 | 0.00 0.00 | -1.49 -1.52", "O6 | 1.58 -2.06 0.36 | 0.01 0.04 0.00 | 0.01 0.00 | -1.48 -1.52", "O7 | 1.50 -0.63 -2.29 | 0.11 -0.09 -0.16 | 0.00 0.00 | -1.49 -1.52", "Si1 | -2.85 0.66 2.62 | 0.03 0.06 0.02 | 0.01 0.00 | 3.34 3.34"]}, "curves_in_HSE06": {"columns": "x | Q in u½Å | the cell's energy in eV above its own minimum, of Al_Si–Hf_Si(0) | of Al_Si–Hf_Si(-1). Brackets mark a point that the curve leaves out, as one charge's electrons are changing their state there or before it, and a dash one that wasn't obtained.", "points": ["-1.58 | -5.52 | 2.640 | (8.425)", "-1.19 | -4.19 | 1.425 | 5.948", "-0.81 | -2.83 | 0.617 | 3.935", "-0.41 | -1.45 | 0.155 | 2.368", "0.00 | 0.00 | 0.000 | 1.173", "0.25 | 0.88 | 0.052 | 0.658", "0.50 | 1.75 | 0.200 | 0.292", "0.75 | 2.63 | 0.421 | 0.073", "1.00 | 3.50 | 0.676 | 0.000", "1.35 | 4.72 | 1.058 | 0.142", "1.71 | 5.99 | (1.618) | 0.606", "2.07 | 7.26 | – | 1.407", "2.45 | 8.57 | – | 2.606"]}, "host_crystal": {"primitive_cell_Å": ["4.9192 0.0000 0.0000", "-2.4596 4.2602 0.0000", "0.0000 0.0000 5.4160"], "supercell_matrix": [[-2, 1, 0], [-2, -3, 0], [2, 1, 2]], "nearest_image_Å": 13, "means_over_directions_in_r²SCAN": {"optical_permittivity": 2.4, "static_permittivity": 4.5, "mean_longitudinal_optical_phonon_meV": 124}, "masses_of_one_band_and_valley_in_HSE06": {"electron": {"density_of_states": 0.49, "harmonic_mean": 0.49}, "hole": {"density_of_states": 4.2, "harmonic_mean": 3.0}}}, "notes_on_the_results": {"notes_with_values_in_HSE06_unless_they_name_another_method": ["In the search for starts this pair at -1 lay above its separated parts at every Fermi level, so there it isn't bound, and would last only while they can't move.", "A level that involves a strongly relaxed state can depend on the cell. "]}, "run_times": ["HSE06 relaxation and search for lower electronic states in our DFT code, 3 runs (144 atoms): 18 to 27 s each on one H100.", "HSE06 in our DFT code: both charges' relaxations, the points of both curves, and the searches for lower electronic states (144 atoms): 140 s on one H100.", "HSE06 relaxation of the perfect supercell, and band edges in the primitive cell, in our DFT code (144 atoms): 15 s on one H200.", "HSE06 electron–phonon couplings with the band edges in our DFT code (144 atoms): 111 s on one H100.", "DD-r²SCAN in our DFT code: both charges' relaxations, the points of both curves, and the searches for lower electronic states (144 atoms): 233 s on one H100.", "DD-r²SCAN relaxation of the perfect supercell, and band edges in the primitive cell, in our DFT code (144 atoms): 14 s on one H200.", "HISS in our DFT code: both charges' relaxations, the points of both curves, and the searches for lower electronic states (144 atoms): 203 s on one H100.", "HISS relaxation of the perfect supercell, and band edges in the primitive cell, in our DFT code (144 atoms): 24 s on one H200.", "r²SCAN in our DFT code: both charges' relaxations, the points of both curves, and the searches for lower electronic states (144 atoms): 550 s on 32 vCPUs (Intel Xeon 6975P-C).", "r²SCAN relaxation of the perfect supercell, and band edges in the primitive cell, in our DFT code (144 atoms): 10 s on 32 vCPUs (AMD EPYC)."]}